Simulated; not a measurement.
{"formula": "SrMgPt2Ga", "space_group": "I-4m2", "property": "electric field gradients and quadrupole couplings", "method": {"name": "r²SCAN", "program": "dft", "known_error": "These runs use's own PAW data, which differ from the ground state's."}, "notes": ["The gradients are for atoms at rest. Vzz is the tensor's principal value of largest size. A coupling is the size of eQVzz/h, for the isotope's tabulated quadrupole moment Q (Stone, IAEA, INDC(NDS)-0833, 2021).", "Spin–orbit coupling is left out, which can move the gradients at and beside Pt. In our tests it moved some heavy elements' by next to nothing, and Bi's in Bi₂Se₃ by over half.", "We haven't compared a gradient at Pt with measurement, so the known error doesn't cover it."], "caution": "Some of these results are doubtful; see the notes after them.", "values": {"sites": {"Sr": {"Vzz_1e21_V_per_m2": 6.46, "asymmetry": 0.0, "isotope": "87Sr", "quadrupole_coupling_size_MHz": 47.6, "highest_NQR_line_MHz": 7.94}, "Mg": {"Vzz_1e21_V_per_m2": 0.38, "asymmetry": 0.0, "isotope": "25Mg", "quadrupole_coupling_size_MHz": 1.82, "highest_NQR_line_MHz": 0.546}, "Pt": {"Vzz_1e21_V_per_m2": -21.2, "asymmetry": 0.7, "Vzz_axis": "along c (towards a neighbouring Pt)"}, "Ga": {"Vzz_1e21_V_per_m2": 0.61, "asymmetry": 0.0, "isotope": "69Ga", "quadrupole_coupling_size_MHz": 2.51, "highest_NQR_line_MHz": 1.25}}}, "structure": {"cell": {"a": 4.22, "c": 11.545}, "sites": [["Sr", "2a", 0, 0, 0], ["Mg", "2c", 0, 0.5, 0.25], ["Pt", "4e", 0, 0, 0.3833], ["Ga", "2d", 0, 0.5, 0.75]], "relaxed_in": "r²SCAN", "starting_structure": "a calculated one from the Alexandria database"}, "ground_state": {"method": "r²SCAN", "program": "dft", "energy_above_hull_meV_per_atom": 20, "magnetic_order": "none"}, "notes_on_the_results": {"notes": ["By Löwdin's projections in the DFT code, Pt's d orbitals hold 9.20 electrons, and dxy + dx²−y² − (dxz + dyz)/2 − dz² is +0.07, with z along the axis of Vzz. These counts move charge from anions to cations, so they compare only between sites with like neighbours, and to about 0.03 electron. A positive imbalance makes Vzz more positive, but uneven p orbitals, which aren't counted, often outweigh it.", "The gradient at Pt is what is left of large parts that cancel.", "At Sr, Mg and Ga, a coarser mesh of k-points may change the gradient by up to a quarter, or by 0.04 × 10²¹ V/m² where it is small."]}, "run_times": {"this_property": ["r²SCAN single point with electric field gradients (5 atoms, 4,000 k-points): 38 s on 4 vCPUs (Intel Xeon).", "r²SCAN single point with electric field gradients on a coarser k-mesh as a check (5 atoms, 1,944 k-points): 47 s on 4 vCPUs (Intel Xeon).", "r²SCAN single point (5 atoms, 864 k-points): 23 s on 4 vCPUs (AMD EPYC).", "Together these used 7.2 vCPU-minutes."]}}